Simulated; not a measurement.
{"formula": "Sr5AuP", "space_group": "P2_1/m", "property": "relaxed structure and formation energy", "method": {"name": "r²SCAN", "program": "dft", "known_error": "On layered and molecular crystals in our tests, it missed measured formation enthalpies by 0.09 eV per atom on average, and without dispersion forces made volumes 4% too large. Its competing phases and elements may have used any of our builds. Put on one zero, their energies agreed within 0.13 meV per atom in nine of ten, but about one magnetic run in fifty ended in another state."}, "notes": ["A learned potential took the relaxation's first steps, and DFT finished it. No distortion of lower symmetry was looked for, except any that an order of spins or orbitals brings, so the crystal may be unstable against one.", "The values with spin–orbit coupling rest on a further run, with no atom moved and the spins started along c. All the others leave it out.", "The hull is built from a list of measured and predicted phases of these elements, in the same method. Most of those were relaxed by a learned potential and then loosely by DFT, which in a few left the potential's cell as it was.", "In our tests the cohesive energies of 22 transition metals missed by 0.4 eV per atom on average, and a compound carries its elements' errors in proportion.", "The states at the Fermi level are averaged over about 0.1 eV.", "A label such as Sr1 counts that element's sites, in the structure's order.", "The formation energy is relative to fcc Sr (ferromagnetic in r²SCAN, unlike the real metal; the moments lower that metal by about 8 meV per Sr atom), fcc Au and black P (measured enthalpies usually start from red P or else from white P, which lies higher).", "Our list of phases has no other structure of this formula, so none was compared.", "r²SCAN can give a metal moments that are too large, or that the real one lacks, and can choose the wrong order."], "caution": "Some of these results are doubtful; see the notes after them.", "structure": {"cell": {"a": 8.041, "b": 4.32, "c": 17.075, "beta": 90.91}, "sites": [["Sr", "2e", 0.0625, 0.25, 0.2091], ["Sr", "2e", 0.1314, 0.25, 0.5921], ["Sr", "2e", 0.4008, 0.25, 0.8019], ["Sr", "2e", 0.6244, 0.25, 0.5915], ["Sr", "2e", 0.7858, 0.25, 0.0009], ["Au", "2e", 0.6268, 0.25, 0.3399], ["P", "2e", 0.0835, 0.25, 0.8914]], "relaxed_in": "r²SCAN", "before_relaxation": {"source": "a calculated one from the Alexandria database", "space_group": "P2_1/m", "cell": {"a": 8.223, "b": 4.389, "c": 16.096, "beta": 92.04}, "sites": [["Sr", "2e", 0.0926, 0.25, 0.2146], ["Sr", "2e", 0.1307, 0.25, 0.5932], ["Sr", "2e", 0.3997, 0.25, 0.7995], ["Sr", "2e", 0.6367, 0.25, 0.58], ["Sr", "2e", 0.7883, 0.25, 0.0032], ["Au", "2e", 0.6074, 0.25, 0.3571], ["P", "2e", 0.076, 0.25, 0.8833]]}}, "values": {"formation_energy_eV_per_atom": -0.671, "energy_above_hull_meV_per_atom": 42, "cohesive_energy_eV_per_atom": 2.93, "band_gap_eV": 0.0, "states_at_fermi_level_per_eV_per_atom": 0.44, "unenhanced_sommerfeld_coefficient_mJ_per_K2_per_mol_of_atoms": 1.03, "density_g_per_cm3": 3.73, "volume_Å3_per_atom": 42.36, "magnetic_order": "ferromagnetic", "kind_of_order_is_decided_in_this_method": false, "net_moment_μB_per_formula_unit": 0.42, "formation_energy_with_spin_orbit_eV_per_atom": -0.673, "band_gap_with_spin_orbit_eV": 0.0, "states_at_fermi_level_with_spin_orbit_per_eV_per_atom": 0.47, "dimensions_of_bonding": 2, "is_polar": false, "nearest_neighbours_Å": {"Sr–P": 2.99, "Sr–Au": 3.12}, "neighbours": {"Sr1": "2 P at 2.99 Å (93° apart)", "Sr2 and Sr4": "2 Au at 3.12 to 3.19 Å (85 to 88° apart) and 3 Sr at 3.96 to 4.16 Å", "Sr3": "1 P at 2.99 Å, 2 Au at 3.25 Å and 2 Sr at 4.04 and 4.16 Å", "Sr5": "3 P (2 at 3.02 and 1 at 3.06 Å) [SrP₃, with angles of 92 and 96°]", "Au": "6 Sr (2 at 3.12, 2 at 3.19 and 2 at 3.25 Å) [trigonal prism]", "P": "6 Sr (3 at 2.99, 2 at 3.02 and 1 at 3.06 Å) [PSr₆ octahedron, angles 84 to 93°]"}, "lowest_mixture_of_other_formulas": [{"formula": "Sr5Au2", "space_group": "C2/c", "share_of_atoms": 0.5, "formation_energy_eV_per_atom": -0.513, "structure_is_by_analogy": true}, {"formula": "Sr5P3", "space_group": "P6_3/mcm", "share_of_atoms": 0.381, "formation_energy_eV_per_atom": -1.198, "structure_is_by_analogy": true}, {"formula": "Sr", "share_of_atoms": 0.119}], "energy_above_that_mixture_meV_per_atom": 42}, "notes_on_the_results": {"notes": ["Through its 2 P, Sr1 shares an edge with 1 Sr, and corners with 8 Sr (Sr–P–Sr 92 to 177°). Through its 1 P, Sr3 shares corners with 5 Sr (Sr–P–Sr 91 to 173°). Through its 3 P, Sr5 shares edges with 3 Sr, and corners with 9 Sr (Sr–P–Sr 91 to 177°). That count leaves out Au.", "The strongest bonds, judged by their lengths, form layers, and the shortest contact between those is Sr–Sr at 4.27 Å.", "The magnetic order is undecided, since no order with opposed spins was tried.", "The Sr–Sr contact of 4.27 Å isn't counted as a bond, but is at most 5% longer than the bonds in Sr metal, so the crystal's bonding may well be three-dimensional after all."]}, "run_times": {"relaxation_and_ground_state": ["The learned potential PET-MAD, first guess at the structure, which DFT may not use (14 atoms): 13 s on 4 vCPUs (AMD EPYC).", "r²SCAN single point, 2 runs (14 atoms): 19 s (48 k-points, light settings) and 46 s (16 k-points, spin-polarised) on 4 vCPUs (AMD EPYC).", "r²SCAN single point, 2 runs (14 atoms, 48 k-points, spin-polarised, light settings): 20 to 37 s each on 16 vCPUs (AMD EPYC).", "r²SCAN relaxation, 4 runs (14 atoms): from 21 s (144 k-points, 2 steps) to 84 s (80 k-points, spin-polarised, 8 steps) on 16 vCPUs (AMD EPYC), summing to 3.5 min.", "r²SCAN single point with band energies (14 atoms, 144 k-points, bands at 140 k-points, spin-polarised): 1.7 min on 16 vCPUs (AMD EPYC).", "r²SCAN single point with density of states (14 atoms, 32 k-points, 256-point k-mesh for the density of states, spin-polarised): 40 s on 16 vCPUs (AMD EPYC).", "r²SCAN+SOC single point with density of states (14 atoms, 32 k-points, 256-point k-mesh for the density of states): 3.1 min on 16 vCPUs (AMD EPYC).", "Together these used 2.7 vCPU-hours."]}}